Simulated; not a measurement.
{"case": "Cl as an interstitial at the interface of NiGe(001) on Ge(001)", "method": "The results below are calculated by density functional theory, and not measured. Each follows the name of its functional. The learned potential PET-MAD relaxed 359 starting structures. From its lowest, the roomiest holes and displacements of the best, r²SCAN in our DFT code (PAW, 500 eV, Gaussian smearing of 0.1 eV) relaxed 39 to 0.02 eV/Å on a shifted 3×2 k-mesh, and gave the listed sites' values on 5×4. The slab has a dipole correction. Its two ends are held, at the distance that PET-MAD's relaxation or else the clean cell gave, unless r²SCAN's stress across it was over 0.3 GPa and so reset that. HSE06, also in our DFT code, ran on the whole cell at r²SCAN's structures. Its value is its difference from r²SCAN on 2×2, added to r²SCAN's. Taking that on 2×2 with another shift instead moves the energies and shifts that are given by up to 0.04 eV. For 3 of HSE06's sites our DFT code warned that a state with a gap or unpaired electrons might lie lower, which wasn't pursued. Band edges are the bulk crystal's in the same functional, placed in the cell by the potential at its atoms. A site has spin only where a moment is given. Nothing has spin–orbit coupling.", "check_against_measurements": "This method failed its check against measurements: r²SCAN missed 14 segregation and partition energies at silicides and germanides by 0.46 eV (root mean square), against 0.28 eV for guessing zero, though nearly all of those rest on one study each and about half weren't at equilibrium. Its shifts at the lowest site missed 22 measured changes in the effective barrier, mostly at unknown densities of dopant, by 0.26 eV, against 0.29 eV for guessing no change, and had the right sign for only 11 of the 15 that were 0.1 eV or more. No measurement tested the segregation energy from the semiconductor's interior, which site is lowest, the barriers themselves, or any value in HSE06 or at the lower density.", "numerical_checks": "In 24 cases at contacts, r²SCAN single points in VASP came within 0.08 eV of our DFT code's for one segregation energy each and any shift, and a finer k-mesh moved those by up to 0.04 eV. A longer search found no lower site for that energy but for a form of Se in Si that only a dense sheet can take. A slab thinner by a fifth moved four dopants' energies at one contact by up to 0.07 eV from the semiconductor's interior and 0.13 eV from the metal's.", "limits": "This is one ordered interface at 0 K, with one dopant atom in each cell. It has no steps, dislocations, vacancies, clusters or second phases, which can dominate a real sample, and nothing tests whether so much of the dopant would dissolve.", "interface": "Calculated figures here are r²SCAN's, unless another method is named. NiGe (MnP type, space group Pnma, with a = 5.31, b = 3.45 and c = 5.80 Å before straining) is laid with its (001) face on Ge(001), and its [2 1 0] direction along the semiconductor's [0 1 0]. The semiconductor has r²SCAN's own lattice, and the contact is strained to fit it, by +1.7% along that direction and +3.8% across it, with a shear strain of 0.8%. That leaves it under a mean tension of 3.8 GPa, which a relaxed film lacks. That stress lowers a dopant's energy inside the contact by about 0.12 eV for each 5 Å³ that it adds, and does the opposite for one that shrinks the crystal. This orientation was picked because it fits a small cell, and needn't be the one in which a real film grows. The Ge ends in a plane of 5 Ge (a whole one has 6), with 1 bond between those atoms. The next plane has 1 Ni, and the one over it 1 Ge. At the interface, 1 Ni lies off the contact's own sites, and is counted with it. The bonds from the semiconductor to the contact, up to 1.2 times the sum of the covalent radii, are 7 Ge–Ni of 2.35 to 2.53 Å and 5 Ge–Ge of 2.43 to 2.80 Å. The slab has 30 Å of the semiconductor under 17 Å of the contact. The contact's far face is held on the strained crystal's sites, and is bare. Hydrogen closes every bond of the semiconductor's far face. In r²SCAN the Fermi level lies in or close to the valence band, so carriers bend the bands, by 0.06 eV between a depth of 8 Å and where the barrier is read. A test of whether the clean slab would keep a magnetic moment gave no result. The learned potential PET-MAD searched over where each crystal ends and how the two lie, with single atoms of Ni and Ge added or removed, and r²SCAN relaxed 10 of its lowest structures. The lowest of those was taken. Short anneals with that potential then found no lower arrangement of the same atoms. The search may have missed a lower structure, and kept only abrupt ones, so any mixing or further reaction of the two crystals is left out. The structure wasn't compared with a measured one.", "definitions": "The segregation energy is that of the cell with Cl on the lowest site found at the interface, less that with it on the lowest found in one side's interior, both as an interstitial. It is negative where the dopant prefers the interface, which reaches from about 3.7 Å under the boundary to 3.6 Å over it. The boundary is the height at which Ge, below, meets NiGe. The energies in sites count from that lowest site at the interface. Every cell is neutral and has one dopant, so in an interior too the dopants form a sheet. Its carriers can pass to the other side, 1 to 2 nm away, so that reference isn't a bulk crystal's at a set Fermi level. The shift is the doped cell's barrier for electrons less the clean cell's, from the electrostatic potential at the deep atoms of each side, so that it includes any band bending in the first 1 to 2 nm. The barrier for holes changes by as much the other way. A barrier lies between the Fermi level and a band edge of bulk Ge, and is negative where the Fermi level is in that band. Cl was also tried in place of Ge or Ni, with DFT only where the potential put that near the lowest. Sites that replace different atoms are compared at the chemical potentials that the crystals Ge and NiGe set.", "warnings": ["HSE06 had a coarse k-mesh here, on which other contacts' shifts were up to about 0.1 eV off.", "In r²SCAN the fit leaves NiGe under a mean tension of 3.8 GPa, which can move a misfitting dopant's energy there by tenths of an eV from a relaxed film's.", "There is no value at a lower density, so how far the results are from a lone dopant's is untested.", "Some of these results are doubtful; see the notes after them."], "dopant_density_in_1e14_per_cm2": 1.03, "segregation_energy_eV": {"from the interior of Ge": {"r2SCAN": -2.48, "HSE06": -2.49}, "from the interior of NiGe": {"r2SCAN": -3.44, "HSE06": -3.65}}, "electron_barrier_shift_eV": {"r2SCAN": 0.01, "HSE06": 0.02}, "lowest_site_at_the_interface": {"relaxed_in": "r2SCAN", "place": "the interface", "sort": "as an interstitial", "height_over_the_boundary_A": -0.3, "neighbours": "1 Ge at 2.25 Å", "largest_move_of_another_atom_A": 0.9}, "partition_energy_eV": {"inside NiGe less inside Ge": {"r2SCAN": 0.96, "HSE06": 1.16}}, "barriers_eV": {"r2SCAN": {"clean": {"for electrons": 0.38, "for holes": -0.03}, "doped": {"for electrons": 0.39, "for holes": -0.04}}, "HSE06": {"clean": {"for electrons": 0.73, "for holes": 0.01}, "doped": {"for electrons": 0.75, "for holes": -0.01}}}, "over_all_sorts_of_site_in_r2SCAN": {"lowest_sort": {"at the interface": "in place of Ge", "inside Ge": "as an interstitial", "inside NiGe": "in place of Ge"}, "segregation_energy_eV": {"from the interior of Ge": -2.55, "from the interior of NiGe": -2.06}, "electron_barrier_shift_eV": -0.09}, "sites": [{"relaxed_in": "r2SCAN", "place": "the interior of Ge", "sort": "as an interstitial", "height_over_the_boundary_A": -16.5, "neighbours": "2 Ge at 2.29 Å", "largest_move_of_another_atom_A": 0.9, "counts_as_the_interface": false, "energy_eV": {"r2SCAN": 2.48, "HSE06": 2.49}, "raises_the_upper_ends_levels_against_the_lowers_by_eV": {"r2SCAN": 0.65}}, {"relaxed_in": "r2SCAN", "place": "the interface", "sort": "as an interstitial", "height_over_the_boundary_A": -0.9, "neighbours": "2 Ge at 2.39 to 2.42 Å", "largest_move_of_another_atom_A": 0.9, "counts_as_the_interface": true, "energy_eV": {"r2SCAN": 0.22}, "electron_barrier_shift_eV": {"r2SCAN": -0.03}}, {"relaxed_in": "r2SCAN", "place": "the interface", "sort": "as an interstitial", "height_over_the_boundary_A": -0.5, "neighbours": "2 Ge at 2.34 to 2.51 Å", "largest_move_of_another_atom_A": 0.9, "counts_as_the_interface": true, "energy_eV": {"r2SCAN": 0.15}, "electron_barrier_shift_eV": {"r2SCAN": -0.06}}, {"relaxed_in": "r2SCAN", "place": "the first atomic layer of Ge", "sort": "in place of Ge", "height_over_the_boundary_A": -0.3, "neighbours": "1 Ge at 2.34 Å and 1 Ni at 2.45 Å", "replaces_atom": 114, "moved_off_that_site_A": 0.6, "largest_move_of_another_atom_A": 0.7, "counts_as_the_interface": true, "energy_eV": {"r2SCAN": -0.07, "HSE06": -0.07}, "electron_barrier_shift_eV": {"r2SCAN": -0.09, "HSE06": -0.17}}, {"relaxed_in": "r2SCAN", "place": "the interface", "sort": "as an interstitial", "height_over_the_boundary_A": -0.3, "neighbours": "1 Ge at 2.25 Å", "largest_move_of_another_atom_A": 0.9, "counts_as_the_interface": true, "energy_eV": {"r2SCAN": 0.0, "HSE06": 0.0}, "electron_barrier_shift_eV": {"r2SCAN": 0.01, "HSE06": 0.02}}, {"relaxed_in": "r2SCAN", "place": "the interface", "sort": "as an interstitial", "height_over_the_boundary_A": 0.0, "neighbours": "2 Ni at 2.23 to 2.33 Å and 1 Ge at 2.37 Å", "largest_move_of_another_atom_A": 1.1, "counts_as_the_interface": true, "energy_eV": {"r2SCAN": 0.23}, "electron_barrier_shift_eV": {"r2SCAN": 0.0}}, {"relaxed_in": "r2SCAN", "place": "the interior of NiGe", "sort": "as an interstitial", "height_over_the_boundary_A": 7.9, "neighbours": "1 Ni at 2.17 Å and 2 Ge at 2.48 to 2.51 Å", "largest_move_of_another_atom_A": 2.1, "counts_as_the_interface": false, "energy_eV": {"r2SCAN": 3.46}}, {"relaxed_in": "r2SCAN", "place": "the interior of NiGe", "sort": "as an interstitial", "height_over_the_boundary_A": 8.0, "neighbours": "1 Ni at 2.16 Å and 3 Ge at 2.51 to 2.55 Å", "largest_move_of_another_atom_A": 2.1, "counts_as_the_interface": false, "energy_eV": {"r2SCAN": 3.44, "HSE06": 3.65}}, {"relaxed_in": "r2SCAN", "place": "the interior of NiGe", "sort": "in place of Ge", "height_over_the_boundary_A": 9.7, "neighbours": "4 Ni at 2.25 to 2.51 Å", "replaces_atom": 227, "counts_as_the_interface": false, "energy_eV": {"r2SCAN": 1.98}}], "change_in_an_electrons_potential_energy": {"about": "In r²SCAN, with the dopant on that lowest site: the median over the other atoms in slices of 4 Å, against the deep atoms of Ge.", "height_over_the_boundary_A": [-29, -26, -21, -18, -14, -10, -6, -2, 2, 6, 10, 14, 17], "eV": [0.0, 0.0, 0.0, 0.0, 0.0, 0.01, 0.01, -0.01, -0.04, -0.01, -0.01, -0.01, -0.01]}, "structures": {"about": "Cartesian positions in Å, both relaxed in r²SCAN. The doped one has the lowest site at the interface, and began with the dopant in a hole of the clean one. Atoms count from 1.", "cell": [[4.013, 8.0261, 0.0], [-8.0261, 8.0261, 0.0], [0.0, 0.0, 61.3944]], "boundary_z": 37.74, "held_atoms": [1, 2, 8, 9, 15, 16, 22, 23, 29, 30, 36, 37, 43, 44, 45, 46, 47, 48, 49, 50, 51, 52, 53, 54, 198, 199, 200, 201, 214, 215, 216, 217, 230, 231, 232, 233, 246, 247, 248, 249, 262, 263, 264, 265], "clean": ["Ge -0.010 2.310 7.882", "Ge -2.016 13.998 9.213", "Ge -6.029 7.983 10.627", "Ge -0.009 12.046 12.042", "Ge -4.022 6.026 13.460", "Ge 1.998 10.033 14.879", "Ge -2.014 4.014 16.298", "Ge -0.009 6.323 7.883", "Ge -6.029 9.985 9.212", "Ge -6.029 11.995 10.627", "Ge -4.022 8.033 12.042", "Ge -4.022 10.040 13.460", "Ge -2.015 6.020 14.878", "Ge -2.014 8.026 16.297", "Ge -0.010 10.336 7.882", "Ge 1.997 5.971 9.213", "Ge 1.997 7.983 10.627", "Ge -4.022 12.046 12.042", "Ge -4.022 14.052 13.460", "Ge -2.015 10.033 14.879", "Ge -2.014 12.040 16.298", "Ge -4.023 6.323 7.883", "Ge 1.997 9.985 9.212", "Ge -2.016 3.969 10.627", "Ge 4.004 8.033 12.042", "Ge -0.009 2.014 13.460", "Ge -2.015 14.046 14.878", "Ge -6.028 8.026 16.297", "Ge -4.023 10.336 7.882", "Ge -2.016 5.972 9.213", "Ge -2.016 7.983 10.627", "Ge -0.009 4.020 12.042", "Ge -0.009 6.026 13.460", "Ge -6.028 10.033 14.879", "Ge 1.999 4.014 16.298", "Ge -4.023 14.349 7.883", "Ge -2.016 9.985 9.213", "Ge -2.016 11.995 10.627", "Ge -0.009 8.033 12.042", "Ge -0.009 10.040 13.460", "Ge 1.998 6.020 14.878", "Ge 1.999 8.026 16.297", "H -0.009 3.816 7.617", "H -0.009 1.657 6.500", "H -0.009 5.671 6.500", "H -0.009 7.829 7.618", "H -0.009 11.842 7.617", "H -0.010 9.683 6.500", "H -4.023 7.829 7.619", "H -4.023 5.671 6.500", "H -4.023 11.842 7.617", "H -4.022 9.683 6.500", "H -4.022 13.697 6.500", "H -4.022 15.855 7.619", "Ge 4.005 8.026 17.717", "Ge -0.008 2.006 19.136", "Ge -2.013 14.047 20.558", "Ge -6.026 8.028 21.979", "Ge -0.006 12.037 23.392", "Ge -4.023 6.017 24.809", "Ge 2.003 10.033 26.246", "Ge -2.017 4.018 27.666", "Ge 4.008 8.020 29.077", "Ge -0.008 4.014 17.718", "Ge -0.007 6.021 19.138", "Ge -6.027 10.032 20.555", "Ge 2.000 4.011 21.974", "Ge -4.019 8.030 23.399", "Ge -4.017 10.037 24.821", "Ge -2.018 6.011 26.226", "Ge -2.010 8.018 27.635", "Ge -0.011 4.024 29.090", "Ge -0.007 8.026 17.716", "Ge -0.007 10.032 19.135", "Ge 2.000 6.021 20.558", "Ge 2.001 8.027 21.979", "Ge -4.018 12.037 23.392", "Ge -4.019 14.041 24.811", "Ge -2.006 10.039 26.237", "Ge -2.008 12.048 27.661", "Ge -0.006 7.999 29.053", "Ge -0.008 12.040 17.718", "Ge -4.020 6.021 19.138", "Ge 1.999 10.032 20.556", "Ge -2.013 4.013 21.973", "Ge 4.007 8.028 23.401", "Ge -0.005 2.011 24.821", "Ge -2.014 14.047 26.232", "Ge -6.029 8.028 27.648", "Ge -0.009 12.045 29.094", "Ge -4.021 8.026 17.716", "Ge -4.020 10.032 19.136", "Ge -2.013 6.022 20.557", "Ge -2.012 8.028 21.979", "Ge -0.007 4.011 23.392", "Ge -0.006 6.014 24.814", "Ge -6.025 10.042 26.243", "Ge 2.004 4.020 27.674", "Ge -4.014 8.033 29.049", "Ge -4.021 12.040 17.718", "Ge -4.020 14.047 19.138", "Ge -2.013 10.031 20.554", "Ge -2.012 12.036 21.973", "Ge -0.005 8.026 23.400", "Ge -0.001 10.035 24.819", "Ge 2.002 6.010 26.231", "Ge 2.007 8.012 27.649", "Ge -4.007 12.050 29.091", "Ge -0.029 2.004 30.486", "Ge -5.980 6.053 31.944", "Ge -6.013 8.086 33.363", "Ge -0.015 12.008 34.835", "Ge -4.318 6.027 36.215", "Ge -1.775 1.861 37.879", "Ge -0.001 6.028 30.527", "Ge -6.032 10.030 31.873", "Ge -6.010 12.011 33.302", "Ge -4.066 8.114 34.875", "Ge -3.799 10.168 36.271", "Ge -2.203 6.168 37.468", "Ge -0.026 9.993 30.462", "Ge 2.022 6.033 31.941", "Ge 2.013 8.049 33.367", "Ge -3.920 12.004 34.624", "Ge -4.042 14.004 36.000", "Ge -1.210 8.295 38.191", "Ge -4.005 6.053 30.491", "Ge 1.957 10.012 31.889", "Ge -2.095 3.999 33.280", "Ge 0.011 0.078 34.796", "Ge 0.062 2.116 36.225", "Ge -2.339 13.780 37.760", "Ge -4.012 10.023 30.482", "Ge -2.023 6.055 31.944", "Ge -2.030 8.030 33.438", "Ge -0.078 3.945 34.606", "Ge -0.122 5.911 36.032", "Ge -5.926 10.801 37.437", "Ge -3.991 14.055 30.525", "Ge -2.008 9.978 31.908", "Ge -1.925 12.002 33.270", "Ge 0.029 8.058 34.825", "Ge 0.100 10.015 36.417", "Ge 1.967 5.280 37.155", "Ni 3.095 8.634 39.692", "Ni -2.247 2.904 40.124", "Ge -6.598 7.987 39.125", "Ge 0.147 2.423 40.828", "Ni -6.157 7.175 42.435", "Ni 0.615 1.540 43.161", "Ge 3.528 7.800 41.950", "Ge -1.731 2.178 43.676", "Ni -3.094 5.468 39.695", "Ni -4.514 8.011 40.343", "Ge -0.934 4.591 39.093", "Ge -2.271 7.292 40.908", "Ni -0.583 3.901 42.495", "Ni -1.793 6.332 43.163", "Ge -2.844 4.540 41.877", "Ge -4.094 7.042 43.650", "Ni -5.825 10.209 39.711", "Ni 1.047 4.676 40.367", "Ge -3.565 9.885 39.184", "Ge -4.652 12.094 40.720", "Ni -2.970 8.851 42.465", "Ni -4.157 11.220 43.079", "Ge -5.332 9.458 41.956", "Ge 1.522 3.786 43.652", "Ni -0.166 7.017 39.842", "Ni -1.299 9.533 40.287", "Ge 2.096 6.549 39.221", "Ge 0.980 8.781 40.874", "Ni 2.642 5.521 42.463", "Ni 1.432 7.948 43.144", "Ge 0.300 6.140 42.010", "Ge -0.908 8.626 43.668", "Ni -2.519 12.136 39.567", "Ni -3.809 14.332 40.331", "Ge -0.286 11.487 39.075", "Ge -5.300 5.755 40.758", "Ni 0.206 10.371 42.417", "Ni -0.932 12.802 43.074", "Ge -2.099 11.117 41.816", "Ge -3.275 13.448 43.619", "Ni -1.884 10.416 37.726", "Ni 3.061 8.699 45.282", "Ni -2.165 3.082 45.933", "Ge -6.627 8.052 44.729", "Ge 0.183 2.424 46.475", "Ni -6.181 7.171 48.081", "Ni 3.070 8.724 50.904", "Ni -2.142 3.105 51.550", "Ni 0.638 1.543 48.737", "Ge -6.627 8.059 50.345", "Ge 3.517 7.818 47.536", "Ge -1.704 2.207 49.292", "Ge 0.184 2.464 52.121", "Ni -6.194 7.193 53.686", "Ni 0.628 1.575 54.348", "Ge 3.508 7.854 53.140", "Ge -1.709 2.236 54.894", "Ni -3.357 5.512 45.270", "Ni -4.542 7.932 45.917", "Ge -1.025 4.827 44.752", "Ge -2.215 7.261 46.469", "Ni -0.576 3.951 48.074", "Ni -3.350 5.516 50.901", "Ni -4.549 7.921 51.549", "Ni -1.767 6.363 48.730", "Ge -1.012 4.848 50.339", "Ge -2.912 4.620 47.529", "Ge -4.103 7.032 49.290", "Ge -2.223 7.279 52.121", "Ni -0.576 3.983 53.686", "Ni -1.780 6.391 54.348", "Ge -2.913 4.644 53.140", "Ge -4.117 7.052 54.894", "Ni -5.758 10.323 45.279", "Ni 1.064 4.686 45.925", "Ge -3.416 9.699 44.712", "Ge -4.613 12.070 46.474", "Ni -2.968 8.778 48.080", "Ni -5.760 10.331 50.900", "Ni 1.063 4.710 51.545", "Ni -4.176 11.183 48.739", "Ge -3.416 9.666 50.344", "Ge -5.306 9.434 47.540", "Ge 1.505 3.814 49.286", "Ge -4.633 12.093 52.121", "Ni -2.984 8.799 53.686", "Ni -4.188 11.206 54.348", "Ge -5.321 9.460 53.140", "Ge 1.501 3.841 54.894", "Ni -0.138 7.110 45.266", "Ni -1.343 9.529 45.934", "Ge 2.203 6.430 44.733", "Ge 0.986 8.853 46.480", "Ni 2.644 5.560 48.079", "Ni -0.140 7.118 50.902", "Ni -1.339 9.524 51.554", "Ni 1.440 7.960 48.741", "Ge 2.201 6.451 50.345", "Ge 0.308 6.215 47.530", "Ge -0.897 8.635 49.294", "Ge 0.986 8.884 52.121", "Ni 2.635 5.588 53.686", "Ni 1.431 7.996 54.348", "Ge 0.297 6.249 53.140", "Ge -0.906 8.657 54.894", "Ni -2.541 11.950 45.259", "Ni -3.741 14.330 45.918", "Ge -0.218 11.276 44.697", "Ge -5.419 5.657 46.475", "Ni 0.235 10.379 48.083", "Ni -2.546 11.936 50.901", "Ni -3.749 14.340 51.548", "Ni -0.966 12.791 48.741", "Ge -0.207 11.271 50.343", "Ge -2.100 11.050 47.533", "Ge -3.305 13.451 49.292", "Ge -5.433 5.674 52.121", "Ni 0.227 10.404 53.686", "Ni -0.977 12.812 54.348", "Ge -2.110 11.065 53.140", "Ge -3.314 13.473 54.894"], "doped": ["Ge -0.010 2.310 7.756", "Ge -2.016 13.998 9.087", "Ge -6.025 7.978 10.500", "Ge -0.004 12.024 11.914", "Ge -4.014 6.000 13.331", "Ge 2.007 9.994 14.750", "Ge -2.003 3.970 16.168", "Ge -0.009 6.323 7.757", "Ge -6.029 9.985 9.086", "Ge -6.025 11.991 10.500", "Ge -4.017 8.011 11.915", "Ge -4.014 10.013 13.332", "Ge -2.007 5.980 14.748", "Ge -2.003 7.982 16.166", "Ge -0.010 10.336 7.756", "Ge 1.997 5.972 9.087", "Ge 2.001 7.978 10.500", "Ge -4.017 12.024 11.914", "Ge -4.014 14.026 13.331", "Ge -2.006 9.994 14.750", "Ge -2.003 11.996 16.168", "Ge -4.023 6.323 7.757", "Ge 1.997 9.985 9.086", "Ge -2.012 3.965 10.500", "Ge 4.009 8.011 11.915", "Ge -0.001 1.987 13.332", "Ge -2.007 14.006 14.748", "Ge -6.016 7.982 16.166", "Ge -4.023 10.336 7.756", "Ge -2.016 5.972 9.087", "Ge -2.012 7.978 10.500", "Ge -0.004 3.998 11.914", "Ge -0.001 6.000 13.331", "Ge -6.020 9.994 14.750", "Ge 2.010 3.970 16.168", "Ge -4.023 14.349 7.757", "Ge -2.016 9.985 9.086", "Ge -2.012 11.991 10.500", "Ge -0.004 8.011 11.915", "Ge -0.001 10.013 13.332", "Ge 2.007 5.980 14.748", "Ge 2.010 7.982 16.166", "H -0.009 3.816 7.491", "H -0.009 1.657 6.374", "H -0.009 5.671 6.374", "H -0.009 7.829 7.492", "H -0.009 11.842 7.491", "H -0.010 9.683 6.374", "H -4.023 7.829 7.493", "H -4.023 5.671 6.374", "H -4.023 11.842 7.491", "H -4.022 9.683 6.374", "H -4.022 13.697 6.374", "H -4.022 15.855 7.493", "Ge 4.018 7.968 17.584", "Ge 0.008 1.944 19.003", "Ge -1.997 13.972 20.425", "Ge -6.007 7.949 21.845", "Ge 0.015 11.942 23.255", "Ge -3.997 5.916 24.670", "Ge 2.027 9.925 26.111", "Ge -1.989 3.906 27.534", "Ge 4.040 7.871 28.918", "Ge 0.005 3.957 17.587", "Ge 0.008 5.960 19.006", "Ge -6.011 9.956 20.421", "Ge 2.019 3.931 21.839", "Ge -4.000 7.936 23.265", "Ge -3.995 9.940 24.686", "Ge -1.994 5.900 26.090", "Ge -1.987 7.904 27.499", "Ge 0.019 3.897 28.956", "Ge 0.005 7.969 17.584", "Ge 0.008 9.970 19.002", "Ge 2.016 5.946 20.425", "Ge 2.019 7.948 21.846", "Ge -3.999 11.942 23.255", "Ge -3.995 13.941 24.673", "Ge -1.985 9.930 26.105", "Ge -1.982 11.932 27.533", "Ge 0.023 7.874 28.907", "Ge 0.005 11.983 17.587", "Ge -4.005 5.960 19.006", "Ge 2.015 9.955 20.421", "Ge -1.994 3.931 21.837", "Ge 4.027 7.935 23.267", "Ge 0.018 1.915 24.686", "Ge -1.987 13.926 26.089", "Ge -5.998 7.902 27.500", "Ge 0.021 11.918 28.965", "Ge -4.009 7.969 17.584", "Ge -4.005 9.970 19.003", "Ge -1.997 5.947 20.425", "Ge -1.994 7.949 21.845", "Ge 0.012 3.917 23.255", "Ge 0.014 5.915 24.675", "Ge -6.001 9.930 26.108", "Ge 2.030 3.907 27.537", "Ge -3.992 7.899 28.911", "Ge -4.008 11.983 17.587", "Ge -4.005 13.985 19.006", "Ge -1.997 9.955 20.420", "Ge -1.993 11.956 21.838", "Ge 0.014 7.934 23.266", "Ge 0.021 9.939 24.686", "Ge 2.024 5.896 26.087", "Ge 2.032 7.892 27.502", "Ge -3.985 11.924 28.961", "Ge 0.013 1.846 30.315", "Ge -5.956 5.914 31.825", "Ge -5.975 7.948 33.255", "Ge 0.083 11.742 34.566", "Ge -4.180 5.699 35.923", "Ge -1.790 1.776 37.808", "Ge 0.028 5.906 30.387", "Ge -6.017 9.870 31.730", "Ge -6.034 11.859 33.140", "Ge -4.014 7.945 34.762", "Ge -3.809 10.057 36.184", "Ge -2.220 6.092 37.356", "Ge 0.017 9.858 30.326", "Ge 2.041 5.904 31.817", "Ge 2.059 7.909 33.275", "Ge -3.948 11.797 34.424", "Ge -4.020 13.776 35.816", "Ge -1.208 8.220 38.106", "Ge -3.980 5.923 30.366", "Ge 2.026 9.831 31.727", "Ge -1.997 3.816 33.086", "Ge 0.065 -0.061 34.720", "Ge 0.088 2.012 36.164", "Ge -2.180 12.873 37.250", "Ge -3.994 9.887 30.339", "Ge -1.988 5.916 31.808", "Ge -1.996 7.898 33.300", "Ge -0.053 3.820 34.522", "Ge -0.097 5.805 35.947", "Ge -5.916 10.793 37.426", "Ge -3.967 13.927 30.400", "Ge -1.983 9.827 31.745", "Ge -1.913 11.833 33.114", "Ge 0.045 7.927 34.712", "Ge 0.094 9.889 36.316", "Ge 2.009 5.245 37.081", "Ni 2.988 8.664 39.715", "Ni -2.161 2.963 40.049", "Ge -6.702 8.246 39.448", "Ge 0.134 2.519 40.799", "Ni -6.147 7.211 42.451", "Ni 0.614 1.593 43.148", "Ge 3.488 7.863 41.998", "Ge -1.729 2.232 43.677", "Ni -3.197 5.462 39.673", "Ni -4.506 8.067 40.428", "Ge -0.936 4.792 39.152", "Ge -2.257 7.270 40.873", "Ni -0.578 3.965 42.509", "Ni -1.789 6.368 43.143", "Ge -2.842 4.572 41.849", "Ge -4.091 7.063 43.633", "Ni -5.774 10.362 39.764", "Ni 1.075 4.746 40.381", "Ge -3.571 9.871 39.165", "Ge -4.609 12.201 40.731", "Ni -2.950 8.865 42.450", "Ni -4.127 11.275 43.098", "Ge -5.312 9.536 42.006", "Ge 1.534 3.844 43.656", "Ni -0.103 7.066 39.814", "Ni -1.363 9.527 40.224", "Ge 2.152 6.540 39.139", "Ge 0.941 8.859 40.893", "Ni 2.661 5.585 42.486", "Ni 1.408 8.006 43.184", "Ge 0.312 6.208 42.007", "Ge -0.916 8.666 43.678", "Ni -2.493 12.107 39.539", "Ni -3.789 14.415 40.383", "Ge -0.250 11.393 39.086", "Ge -5.381 5.820 40.674", "Ni 0.196 10.428 42.427", "Ni -0.944 12.826 43.021", "Ge -2.101 11.116 41.800", "Ge -3.262 13.498 43.631", "Ni -1.889 10.413 37.666", "Ni 3.060 8.742 45.285", "Ni -2.166 3.118 45.931", "Ge -6.631 8.093 44.726", "Ge 0.188 2.456 46.474", "Ni -6.178 7.194 48.086", "Ni 3.073 8.737 50.903", "Ni -2.140 3.111 51.549", "Ni 0.647 1.566 48.736", "Ge -6.626 8.073 50.347", "Ge 3.519 7.848 47.541", "Ge -1.700 2.227 49.290", "Ge 0.188 2.470 52.122", "Ni -6.194 7.193 53.686", "Ni 0.628 1.575 54.348", "Ge 3.508 7.854 53.140", "Ge -1.709 2.236 54.894", "Ni -3.352 5.551 45.263", "Ni -4.538 7.962 45.908", "Ge -1.025 4.870 44.752", "Ge -2.214 7.292 46.473", "Ni -0.571 3.976 48.076", "Ni -3.348 5.528 50.901", "Ni -4.547 7.929 51.550", "Ni -1.768 6.383 48.736", "Ge -1.012 4.861 50.342", "Ge -2.911 4.647 47.531", "Ge -4.099 7.053 49.292", "Ge -2.221 7.285 52.122", "Ni -0.576 3.983 53.686", "Ni -1.780 6.391 54.348", "Ge -2.913 4.644 53.140", "Ge -4.117 7.052 54.894", "Ni -5.754 10.359 45.275", "Ni 1.061 4.716 45.935", "Ge -3.404 9.726 44.706", "Ge -4.614 12.100 46.474", "Ni -2.966 8.805 48.080", "Ni -5.757 10.343 50.900", "Ni 1.066 4.716 51.546", "Ni -4.173 11.202 48.737", "Ge -3.416 9.681 50.345", "Ge -5.302 9.456 47.536", "Ge 1.510 3.833 49.288", "Ge -4.628 12.101 52.121", "Ni -2.984 8.799 53.686", "Ni -4.188 11.206 54.348", "Ge -5.321 9.460 53.140", "Ge 1.501 3.841 54.894", "Ni -0.141 7.145 45.274", "Ni -1.336 9.563 45.935", "Ge 2.201 6.468 44.747", "Ge 0.988 8.887 46.481", "Ni 2.645 5.584 48.082", "Ni -0.139 7.131 50.900", "Ni -1.336 9.534 51.551", "Ni 1.444 7.983 48.744", "Ge 2.200 6.465 50.348", "Ge 0.306 6.244 47.537", "Ge -0.894 8.653 49.294", "Ge 0.988 8.890 52.121", "Ni 2.635 5.588 53.686", "Ni 1.431 7.996 54.348", "Ge 0.297 6.249 53.140", "Ge -0.906 8.657 54.894", "Ni -2.540 11.982 45.263", "Ni -3.739 14.363 45.931", "Ge -0.227 11.329 44.694", "Ge -5.414 5.690 46.474", "Ni 0.233 10.405 48.083", "Ni -2.545 11.950 50.899", "Ni -3.748 14.350 51.547", "Ni -0.963 12.813 48.740", "Ge -0.206 11.286 50.344", "Ge -2.099 11.079 47.533", "Ge -3.302 13.469 49.290", "Ge -5.431 5.680 52.122", "Ni 0.227 10.404 53.686", "Ni -0.977 12.812 54.348", "Ge -2.110 11.065 53.140", "Ge -3.314 13.473 54.894", "Cl -5.943 7.638 37.414"]}, "notes_on_the_results": {"warnings": ["In r²SCAN the Fermi level of the clean and doped cells lies at or past a band edge of Ge. Carriers then limit the shift, which depends on the method's gap and the slab's thickness.", "In HSE06 the Fermi level of the clean and doped cells lies at or past a band edge of Ge. Carriers then limit the shift, which depends on the method's gap and the slab's thickness.", "Inside NiGe, r²SCAN puts Cl 1.45 eV lower in place of Ge, so the main value from there isn't counted from its lowest site."]}, "run_times": ["r²SCAN relaxation in our DFT code, 58 runs (265 to 266 atoms): 511 to 2,175 s each on 32 vCPUs (AMD EPYC, Intel Xeon).", "search of the dopant's sites with the learned potential PET-MAD (265 atoms): 1,699 s on 16 vCPUs (AMD EPYC).", "r²SCAN single point in our DFT code, 12 runs (2 to 266 atoms): 5 to 805 s each on 16 vCPUs (AMD EPYC).", "run in our DFT code that needed a larger machine, 4 runs (266 atoms): 595 to 1,994 s each on 60 vCPUs (AMD EPYC).", "r²SCAN relaxation in our DFT code, 4 runs (266 atoms): 585 to 3,766 s each on 60 vCPUs (AMD EPYC, Intel Xeon).", "r²SCAN single point in our DFT code, 10 runs (265 to 266 atoms): 443 to 916 s each on 32 vCPUs (AMD EPYC).", "run in our DFT code that needed a larger machine (266 atoms): 1,003 s on 32 vCPUs (AMD EPYC).", "r²SCAN single point in our DFT code (266 atoms): 884 s on 60 vCPUs (AMD EPYC).", "HSE06 single point in our DFT code, 10 runs (265 to 266 atoms): 595 to 1,645 s each on 60 vCPUs (AMD EPYC, Intel Xeon).", "HSE06 single point in our DFT code (2 atoms): 7 s on 16 vCPUs (AMD EPYC).", "r²SCAN band edges of a bulk crystal in our DFT code, 2 runs (2 atoms): 6 to 7 s each on 16 vCPUs (AMD EPYC).", "HSE06 band edges of a bulk crystal in our DFT code (2 atoms): 9 s on 16 vCPUs (AMD EPYC)."]}